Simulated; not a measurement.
{"material": "amorphous Si₆₉Al₂₀Zr₁₁ oxide", "nominal_atomic_percent": {"Al": 6.9, "O": 65.52, "Si": 23.79, "Zr": 3.79}, "how_its_cells_were_made": "The learned potential PET-MAD-S 1.6 cooled 6 melts of about 100 atoms (starting temperature 4100 to 4500 K) at 89 to 99 K/ps, with its pressure corrected to DFT's, to 45% of their starting temperature, and then to 300 K in a few ps. VASP, in r²SCAN+rVV10 without spin, then relaxed each glass's atoms and volume at 0 K. Springs kept the hot anions from pairing. So fast a quench leaves more disorder than a real glass has, and the composition may really crystallise or unmix.", "cell": "Number 5 of 6. One cell's values scatter about the glass's.", "atoms_in_the_cell": {"Al": 6, "O": 65, "Si": 24, "Zr": 4}, "structure": {"method": "A learned potential's quench, last relaxed in r²SCAN+rVV10 by our DFT code.", "cubic_cell_side_angstrom": 11.346, "positions_angstrom": {"Al": [[7.48, 1.8, 7.29], [3.59, 9.13, 9.82], [9.19, 5.86, 10.24], [2.45, 3.69, 10.17], [2.0, 11.18, 8.21], [0.69, 2.42, 0.43]], "O": [[3.2, 8.25, 8.26], [2.23, 6.04, 1.02], [9.99, 5.0, 0.12], [4.17, 0.78, 2.35], [11.22, 6.93, 4.03], [10.69, 7.44, 1.56], [9.68, 5.22, 2.67], [8.1, 3.35, 7.45], [5.59, 4.28, 8.93], [6.15, 8.04, 3.84], [6.91, 2.95, 10.69], [3.99, 3.56, 6.94], [1.33, 10.0, 7.1], [4.57, 9.47, 2.36], [2.22, 3.41, 0.64], [5.35, 4.87, 0.14], [9.67, 7.77, 10.54], [8.44, 3.22, 1.43], [0.21, 9.51, 0.15], [10.8, 8.64, 8.33], [7.79, 7.88, 5.87], [8.0, 9.95, 4.42], [3.43, 7.41, 3.59], [9.92, 5.59, 8.75], [3.34, 7.84, 10.89], [2.6, 5.38, 9.86], [5.67, 1.85, 7.81], [8.73, 7.61, 3.37], [9.68, 5.05, 6.2], [0.82, 7.2, 10.53], [2.65, 10.57, 3.84], [3.58, 2.64, 9.38], [1.74, 8.01, 5.7], [6.06, 0.16, 3.96], [6.56, 1.43, 1.58], [4.08, 6.17, 7.01], [7.82, 1.04, 5.77], [7.49, 4.2, 5.01], [4.33, 8.68, 5.95], [8.23, 8.11, 8.45], [5.64, 2.66, 3.74], [7.33, 5.79, 7.2], [2.52, 10.42, 1.15], [5.0, 10.08, 9.62], [0.59, 6.05, 7.23], [9.28, 10.28, 9.72], [1.12, 1.25, 8.19], [1.45, 4.75, 3.0], [5.86, 7.87, 7.85], [2.17, 10.35, 9.87], [6.29, 10.45, 6.41], [11.18, 3.49, 7.68], [2.42, 5.03, 5.44], [10.05, 1.51, 9.17], [5.16, 6.96, 1.69], [0.75, 3.02, 10.05], [10.96, 3.04, 1.56], [5.03, 4.93, 4.92], [3.57, 11.14, 7.35], [0.8, 0.74, 0.11], [7.51, 5.6, 10.25], [3.97, 4.56, 2.25], [7.66, 0.58, 8.6], [8.46, 0.97, 11.18], [6.45, 4.92, 2.68]], "Si": [[8.87, 0.5, 9.69], [11.08, 7.97, 0.12], [8.14, 4.6, 6.44], [1.39, 10.62, 0.03], [7.32, 7.39, 7.31], [6.17, 4.15, 4.09], [7.1, 11.1, 5.14], [3.87, 4.89, 6.04], [2.33, 6.6, 10.87], [5.26, 5.36, 1.67], [9.79, 4.14, 1.46], [4.81, 7.96, 2.92], [6.4, 4.46, 10.32], [10.06, 6.77, 2.94], [7.61, 2.15, 0.57], [7.66, 8.36, 4.33], [5.63, 1.29, 2.89], [0.05, 2.3, 8.72], [9.47, 8.77, 9.18], [10.7, 5.04, 7.48], [4.4, 7.7, 7.22], [4.69, 3.1, 8.3], [2.43, 4.62, 1.78], [3.48, 10.65, 2.44]], "Zr": [[2.76, 9.8, 5.65], [1.78, 6.39, 4.19], [1.11, 7.89, 7.59], [5.48, 11.1, 8.06]]}}, "density": {"method": "The volume that VASP's r²SCAN+rVV10 gave after the learned potential's quench.", "known_error": "It was 4% from the measured density (root mean square) in 45 oxide glasses and dense films.", "g_per_cm3": 2.55}, "thermal_conductivity": {"method": "Calculated by the harmonic theory of Allen and Feldman, in r²SCAN+rVV10 without spin, by our plane-wave PAW DFT code. That relaxed the cell's atoms again at its volume, to 0.003 eV/Å, and found its force constants by perturbation theory, at 500 eV and Γ. They were interpolated to 4×4×4 wavevectors, with the long-ranged forces of the Born charges. A mode's diffusivity sums its couplings to the others by the heat flux, and we gave that sum's delta function a Gaussian's standard deviation of 1.5 meV, which is four spacings of the lower half of the modes. The modes have Bose–Einstein statistics, and the structure is frozen at every temperature. Anharmonicity, the long free paths of sound waves, any electrons' heat and a film's interfaces are left out.", "known_error": "It usually reads low, and it failed its check on films. For about 55 bulk oxide glasses at room temperature, it gave a median 0.8 of the measured value, and 0.65 to 1.1 for eight in ten. About a quarter of those were measured as diffusivities, which we multiplied by our own heat capacities. For 19 oxide and nitride films the median was 0.8 too, but that range was 0.5 to 1.6, and it predicted the changes between one laboratory's films no better than assuming none. In–Zn and In–Ga–Zn oxides read 0.45 to 0.75, and no oxide of Hf or Zr could be checked. Other temperatures are nearly unchecked, and the cold values can be much lower still, as Si₃N₄'s was at 100 K.", "at_300_k_w_per_m_k": 0.91, "along_x_y_and_z_at_300_k_w_per_m_k": [0.87, 0.993, 0.868], "by_temperature_w_per_m_k": {"100 K": 0.46, "150 K": 0.636, "200 K": 0.757, "250 K": 0.845, "300 K": 0.91, "400 K": 1.0, "500 K": 1.06, "600 K": 1.09}}, "dielectric_response": {"method": "Perturbation theory in r²SCAN+rVV10 by our DFT code, on a shifted 2×2×2 mesh, with the ions' part from the harmonic modes at Γ. One soft mode can dominate that part in a cell.", "known_error": "These weren't themselves checked against measurements. In 356 oxide cells both constants were a median 2% above those of a method in VASP, whose static constant erred by about 25% against measured oxides. That one was 1.6 to 1.8 times too high for five of nine films with much La or Zr, and only 0.4 to 0.6 of the four highest measured constants, those of Nb₂O₅, SrTa₂O₆, LaLuO₃ and a bismuth borate.", "electronic_dielectric_constant": 2.36, "static_dielectric_constant": 5.26, "mean_born_charges_e": {"Al": 2.63, "O": -1.72, "Si": 3.32, "Zr": 4.1}}, "run_times": ["r²SCAN+rVV10 relaxation, perturbation theory with a field and Allen–Feldman sums in our DFT code (99 atoms): 431 s on 16 vCPUs (AMD EPYC)."]}